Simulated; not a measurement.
{"formula": "Rh9Ir2Pd", "space_group": "P4/mmm", "property": "orbital make-up of the electronic states", "method": {"name": "r²SCAN, with Löwdin's projections of the states", "program": "our DFT code", "known_error": "In our tests on 61 crystals, our DFT code and VASP agreed within 0.05 eV on a centre and 1 point on a share nine times in ten, but another choice of orbitals often changes a share by 10 to 60% of itself, and typically moves a centre by 0.1 eV, or by 0.3 for an early metal's d and 0.7 for a metal's p."}, "notes": ["Our DFT code projects the states on free atoms' orbitals, made orthogonal by Löwdin's method, and our own script averages over energy, so counts and shares are approximate.", "A shell's centre is the mean energy of the middle 80% of its filled states, over all its element's atoms, and its marks are the means around their 10% and 90% points. Its count includes its share of the bonds, so a formally empty shell has one too.", "Energies are from the Fermi level, and states are counted down to −12 eV. A shell may have gaps between its marks, so its centre is a mean and needn't be a level. Weight in a distant band can pull a mark far out, and the centre too.", "Densities of states are of both spins, and are converged to about 5%, except beside narrow peaks and in dips. Those at the Fermi level are averaged over about 0.1 eV, so beside a steep edge they take in its tail.", "The rest of the states lies in shells that aren't named, such as most elements' outer s, or in no orbital, as between the atoms. Most metals' empty p shells aren't projected on, so their neighbours' counts and shares take in part of that weight.", "These states are calculated without spin–orbit coupling, which would split Ir 5d."], "structure": {"cell": {"a": 3.813, "c": 11.462}, "sites": [["Rh", "1a", 0, 0, 0], ["Rh", "2e", 0, 0.5, 0.5], ["Rh", "2g", 0, 0, 0.3352], ["Rh", "4i", 0, 0.5, 0.1702], ["Ir", "2h", 0.5, 0.5, 0.3311], ["Pd", "1c", 0.5, 0.5, 0]], "relaxed_in": "r²SCAN", "starting_structure": "a calculated one from the Alexandria database"}, "values": {"filled_shells": {"Rh 4d": {"electrons_per_atom": 8.1, "centre_eV": -3.15, "lower_mark_eV": -5.7, "upper_mark_eV": -0.7}, "Ir 5d": {"electrons_per_atom": 7.8, "centre_eV": -3.71, "lower_mark_eV": -6.0, "upper_mark_eV": -0.9}, "Pd 4d": {"electrons_per_atom": 9.1, "centre_eV": -3.5, "lower_mark_eV": -5.5, "upper_mark_eV": -1.1}}, "states_at_the_fermi_level_per_eV_per_atom": 1.16, "mean_states_per_eV_per_atom_in_ranges_from_the_fermi_level": {"−1.5 to 0 eV": 1.21, "−0.3 to 0 eV": 1.09, "0 to 0.3 eV": 1.37, "0 to 1.5 eV": 1.03}, "shares_at_the_fermi_level_percent": {"Rh 4d": 74, "Ir 5d": 16, "Pd 4d": 6, "the rest": 5}, "states_at_the_fermi_level_per_eV_per_atom_of_its_element": {"Rh 4d": 1.15, "Ir 5d": 1.08, "Pd 4d": 0.77}}, "ground_state": {"method": "r²SCAN", "program": "our DFT code", "energy_above_hull_meV_per_atom": 26, "magnetic_order": "none"}, "notes_on_the_results": {"notes": ["Within 1.5 eV of the Fermi level the density of states, per eV and atom and averaged over about 0.1 eV, is highest (1.85) at +0.45 eV. Within 1.5 eV of the Fermi level it is lowest (0.17) at the upper end of that range."]}, "run_times": {"this_property": ["Our DFT code, r²SCAN single point with density of states (12 atoms, 243 k-points, 1,734-point k-mesh for the density of states): 33 s on 16 vCPUs (Intel Xeon)."]}}